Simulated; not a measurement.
{"formula": "VRh2Pt8", "space_group": "C2/m", "property": "magnetocrystalline anisotropy and orbital moments", "method": {"name": "r²SCAN with spin–orbit coupling, in the projected form, by second variation, summed by tetrahedra, without the spins' canting", "program": "dft", "known_error": "On 20 ferromagnetic metals in our tests, given their measured structures and orders, it had the measured easy direction for 16 and the anisotropy constant within a factor of two for 10, but another order can reverse its sign. r²SCAN has no unique form for spins that can tilt. On 60 random magnets with small cells, in the DFT code but with smearing, older PAW data and coarser k-meshes, the spin–orbit part in its multicollinear form, which we trust less, differed from the projected form's by a median of 21%, and had the other sign for 6."}, "notes": ["With so heavy an element, second variation can be a third off a self-consistent result.", "The anisotropy is for 0 K, and includes the dipolar energy. We haven't tested the orbital moments against measurements.", "An element's sites are numbered as they come in the structure.", "The remaining notes are on the crystal's structure and ground state.", "r²SCAN can give a metal moments that are too large, or that the real one lacks, and can choose the wrong order."], "values": {"anisotropy_constant_MJ_per_m3": 3.65, "anisotropy_energy_meV_per_magnetic_atom": 1.2, "easy_axis": "[0.45 0 1]", "hard_axis": "b", "direction_is_clear_of_the_k_point_error": true, "spin_magnetisation_T": 0.11, "orbital_moments_μB": {"spins along [0.45 0 1]": {"V": 0.069, "Rh": 0.024, "Pt1": 0.055, "Pt2": 0.041, "Pt3": 0.056, "Pt4": 0.042}, "spins along [−0.43 0 1]": {"V": 0.073, "Rh": 0.02, "Pt1": 0.062, "Pt2": 0.04, "Pt3": 0.055, "Pt4": 0.04}}}, "structure": {"cell": {"a": 14.054, "b": 3.889, "c": 6.187, "beta": 105.53}, "sites": [["V", "2a", 0, 0, 0], ["Rh", "4i", 0.276, 0, 0.3715], ["Pt", "4i", 0.0912, 0, 0.4415], ["Pt", "4i", 0.1808, 0, 0.9123], ["Pt", "4i", 0.3666, 0, 0.822], ["Pt", "4i", 0.4543, 0, 0.2683]], "relaxed_in": "r²SCAN", "starting_structure": "a calculated one from the Alexandria database"}, "ground_state": {"method": "r²SCAN", "program": "dft", "energy_above_hull_meV_per_atom": 21, "magnetic_order": "ferrimagnetic"}, "notes_on_the_results": {"notes": ["In the calculated order, spins are parallel out to 3.89 Å, and opposed in all of the Rh–V pairs at 3.94 Å and in all at 4.72 Å. The real crystal's pattern can be another.", "Spin–orbit coupling is added to the collinear state by second variation. In r²SCAN the spin moments within atomic spheres are V −1.13, Rh 0.64, Pt1 0.23, Pt2 0.17, Pt3 0.20, Pt4 0.17 μB. The magnetic atoms are taken to be those of V and Rh.", "The easiest direction is [0.45 0 1]. Spins along [−0.43 0 1] cost 1.24 meV per magnetic atom more, and along b, the hardest, 1.64. The barrier between the first two is K = 3.65 MJ/m³, to within about 0.40 from the k-points and how they are summed.", "In meV per magnetic atom, the energy along [−0.43 0 1] less that along [0.45 0 1] is made of +0.96 from spin–orbit coupling in second variation with smearing, +0.27 from removing the smearing and +0.00 from the dipolar fields between the atoms (without a sample's shape). Half the change in each element's spin–orbit energy is V +0.00, Rh −0.02, Pt +0.77. That splits what two elements cause together equally between them, and would add up to the first part if second order were exact.", "Orbital moments are means over a site's atoms, projected on orthogonalised (Löwdin) atomic orbitals, in second variation, and positive where parallel to the atom's spin.", "The anisotropy field 2|K|/M would be 86.6 T and the hardness 20.24, but no field, magnetic hardness or energy product is given as a value where μ₀M is under 0.2 T.", "The dipolar part is summed over the spin density of the run without spin–orbit coupling. It leaves out each atom's field on itself, taking an atom to be all the points that lie nearest to it.", "In its projected form, r²SCAN sees the spin density only along the direction that is being tested, so a tilt of the spins away from that direction has no exchange field. Symmetry lets the spins cant when they lie along some of these directions. The projected form leaves out the energy of that canting, which can exceed the whole anisotropy, and reverse its sign.", "The finest k-mesh has 7,290 points. The directions' energies are summed on it by tetrahedra, which have no smearing but converge more slowly with the k-mesh. The density, the spin and orbital moments and the elements' shares have a Gaussian smearing of 0.1 eV. The PAW data and the cutoff, of 627 eV, are the defaults of the DFT code."]}, "run_times": {"this_property": ["r²SCAN single point (11 atoms, 270 k-points, spin-polarised): 56 s on 8 vCPUs (Intel Xeon).", "NumPy and SciPy, dipolar sum over the spin density: 8 s on 8 vCPUs (Intel Xeon).", "r²SCAN single point with force-theorem magnetic anisotropy, continued from the converged state, 2 runs (11 atoms, 270 k-points, spin-polarised): 8.9 min (2,160-point k-mesh for the non-self-consistent bands) and 18 min (7,290-point k-mesh for the non-self-consistent bands) on 8 vCPUs (Intel Xeon).", "Together these used 3.7 vCPU-hours."]}}